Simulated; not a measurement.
{"molecule": "SiF3(StBu)", "what": "The cross section and rate for the ionisation of (tert-butanethiolato)trifluorosilane by electrons, with its polarisability, in the gas", "formula": "C4H9F3SSi", "ligands": {"StBu": "tert-butanethiolato"}, "about": "Each species is calculated as one molecule in vacuum, in its lowest form found. Molecules are chosen to fill series, and some have never been made.", "series": ["The ions of Si(StBu)X3, in the gas", "The ions of SiF3X, in the gas"], "method": {"structure": "The lowest form found of the neutral, a singlet, from starts that the learned potential OrbMol-v2 proposed. It was relaxed in ωB97X-D3(BJ), in PySCF.", "cross_section": "The binary-encounter-Bethe (BEB) model of Kim and Rudd (Phys. Rev. A 50, 3954), a formula with no fitted constant, on the binding and kinetic energies of Hartree–Fock orbitals from PySCF 2.15.1. Those are in def2-TZVP. The level with the largest share (96%) of the orbital that ωB97X-D3(BJ)'s ion lacks is moved to ωB97M-V's vertical ionisation energy, as is any that lies above that, and the others keep Hartree–Fock's energies, which are often too deep. The rates depend strongly on those levels, so they're rougher than the peak. It's the total over all the ions that a collision gives, but leaves out excitation followed by autoionisation. Orbitals of like energies are listed together. Atoms beyond Ne have that basis uncontracted, and SBKJC core potentials, after Huo and Kim (Chem. Phys. Lett. 319, 576). Ionisation from those cores is left out.", "on_G₀W₀'s_levels": "The same sum, on ωB97X-D3(BJ)'s orbitals in that basis, with their binding energies from PySCF's G₀W₀ (density-fitted, by analytic continuation), and with no level moved. Each estimates a band of the photoelectron spectrum, without spin–orbit coupling, though beyond about 20 eV a real band often breaks up into satellites. Levels that DFT puts deeper than 40 eV only keep DFT's energies, and are marked so. A level's make-up is Löwdin's, in the free atoms' orbitals.", "dipole_and_polarisability": "ωB97M-V without its VV10 term, in PySCF, with all electrons in x2c-TZVPPall and diffuse functions. The polarisability is the electronic part alone, from the dipole in small static fields."}, "checks_against_measurements": ["On 13 measured peak cross sections of main-group molecules (etchants, CO2 and halides of Si, Ga, Ge and Sn), BEB on Hartree–Fock's levels is off by a mean of 1.54 Å² (20.6%), and it misses the limits that were set beforehand (20% in values, 50% in their differences, and 85% of those with the right sign). Its mean signed error is -9.8%, and its largest is 3.71 Å². Its differences between related molecules are 38% off, and 10 of the 11 that are clearly not zero have the right sign. On those 13, BEB on G₀W₀'s levels is off by 22.7%, and misses the limits too. On 7 more (alcohols, oxides of nitrogen and C2H2), which are too few to judge, the two are off by 12.5% and 20.6%, or 16.1% and 19.5% with a rough value for SiMe4.", "The rates, and the cross sections away from the peak, aren't checked.", "On 240 measured photoelectron bands up to 20 eV, of 50 small closed-shell molecules with no metal (matched in order), G₀W₀ is off by a mean of 0.24 eV (1.6%) and at most 1.0 eV, which passes the limit of 3% that was set beforehand. On 58 measured first bands of closed shells, many with heavy atoms, G₀W₀ is off by a mean of 0.15 eV (1.3%) and at most 0.5 eV, which passes the limit of 3% that was set beforehand. Radicals' aren't checked.", "On 16 measured polarisabilities (of hydrides, halides, three metallocenes and OsO4), ωB97M-V is off by a mean of 0.31 Å³ (3.6%), which passes the limit of 6% that was set beforehand, as do its trends. It had no case like this one, so this counts as unchecked."], "vertical_ionisation_energy_eV": {"ωB97M-V": 9.82, "PBE0-D3(BJ)": 9.68, "r²SCAN-D4": 9.59, "B2GP-PLYP-D3(BJ)": 9.79, "CCSD(T)": 9.91}, "Hartree–Fock_orbitals_[binding_eV,kinetic_eV,electrons]": [[10.5, 22.5, 2, "moved to the ionisation energy"], [12.1, 25.9, 2], [13.1, 33.8, 2], [13.7, 32.0, 4], [14.6, 28.8, 2], [15.4, 27.2, 4], [16.9, 31.1, 2], [17.0, 26.5, 2], [17.3, 31.8, 2], [17.7, 87.6, 2], [18.2, 81.3, 4], [18.9, 80.7, 4], [19.3, 67.3, 2], [20.3, 76.4, 4], [20.7, 40.9, 2], [22.3, 65.3, 2], [26.0, 34.8, 4], [26.3, 18.8, 2], [30.9, 31.1, 2], [43.9, 102.5, 6], [306.2, 435.9, 8], [715.9, 1013.4, 6]], "BEB_cross_section_Å²": {"10 eV": 0.0288, "12 eV": 0.372, "15 eV": 1.42, "20 eV": 4.49, "30 eV": 10.3, "50 eV": 15.8, "70 eV": 17.4, "100 eV": 17.5, "200 eV": 14.5, "500 eV": 8.83, "1000 eV": 5.44}, "its_peak": {"eV": 84, "Å²": 17.7}, "BEB_rate_coefficient_for_Maxwellian_electrons_m³_per_s": {"kT = 2 eV": {"value": 2.5e-16, "with_the_methods'_highest_and_lowest_ionisation_energies": [2.4e-16, 2.7e-16]}, "kT = 3 eV": {"value": 2.2e-15, "with_the_methods'_highest_and_lowest_ionisation_energies": [2.2e-15, 2.4e-15]}, "kT = 5 eV": {"value": 1.7e-14, "with_the_methods'_highest_and_lowest_ionisation_energies": [1.7e-14, 1.7e-14]}, "kT = 10 eV": {"value": 1e-13, "with_the_methods'_highest_and_lowest_ionisation_energies": [1e-13, 1e-13]}}, "on_G₀W₀'s_levels": {"G₀W₀_levels_[binding_eV,kinetic_eV,electrons,make-up]": [[10.0, 24.2, 2, "85% S 3p"], [11.5, 28.0, 2, "58% S 3p, 22% C 2p"], [12.3, 36.3, 2, "47% C 2p, 23% S 3p"], [12.7, 33.8, 2, "70% C 2p, 26% H 1s"], [13.0, 32.8, 2, "49% C 2p, 25% H 1s"], [13.7, 29.8, 2, "57% C 2p, 41% H 1s"], [14.5, 30.9, 4, "56% C 2p, 32% H 1s"], [15.4, 89.6, 2, "98% F 2p"], [15.8, 77.4, 4, "82% F 2p"], [15.9, 32.5, 2, "61% C 2p, 22% H 1s"], [16.0, 47.5, 2, "43% C 2p, 35% F 2p"], [16.4, 41.9, 2, "38% C 2p, 30% F 2p"], [16.6, 74.6, 4, "86% F 2p"], [17.1, 54.3, 2, "53% F 2p"], [18.1, 76.1, 4, "87% F 2p"], [18.7, 43.8, 2, "23% C 2p, 22% F 2p"], [20.0, 58.6, 2, "55% F 2p"], [22.6, 19.6, 2, "48% S 3s"], [23.0, 35.6, 4, "48% C 2s, 32% H 1s"], [26.4, 31.0, 2, "57% C 2s"], [37.6, 105.7, 4, "88% F 2s"], [38.4, 96.7, 2, "81% F 2s"], [280.2, 435.5, 8, "99% C 1s", "DFT's"], [674.1, 1012.8, 6, "100% F 1s", "DFT's"]], "BEB_cross_section_Å²": {"12 eV": 0.355, "15 eV": 1.75, "20 eV": 5.65, "30 eV": 12.3, "50 eV": 18.2, "70 eV": 19.8, "100 eV": 19.8, "200 eV": 16.2, "500 eV": 9.83, "1000 eV": 6.04}, "its_peak": {"eV": 82, "Å²": 20.0}, "BEB_rate_coefficient_for_Maxwellian_electrons_m³_per_s": {"kT = 2 eV": 2.8e-16, "kT = 3 eV": 2.7e-15, "kT = 5 eV": 2e-14, "kT = 10 eV": 1.2e-13}, "agreement": "Its first level, at 10.02 eV, is 2% above ωB97M-V's vertical ionisation energy. Its peak is 13% above that on Hartree–Fock's levels, and its rate at kT = 3 eV is 19% above theirs."}, "in_ωB97M-V": {"dipole_moment_D": 3.25, "mean_polarisability_Å³": 13.7}, "atoms_in_ωB97X-D3(BJ)_Å": "Si 0.000 0.000 0.000; F -0.398 0.152 1.527; F -0.214 -1.532 -0.338; F -1.044 0.811 -0.865; C 2.642 -1.465 1.119; C 2.978 0.005 0.864; C 2.843 0.833 2.144; C 4.393 0.133 0.289; S 1.888 0.730 -0.453; H 2.653 -2.047 0.187; H 1.656 -1.586 1.595; H 3.389 -1.894 1.807; H 1.824 0.778 2.552; H 3.083 1.890 1.955; H 3.542 0.449 2.905; H 4.505 -0.465 -0.628; H 4.632 1.181 0.053; H 5.123 -0.226 1.032", "run_times": ["ωB97X-D3(BJ) relaxations of a neutral species, with its vibrations, and its single points in four functionals and with spin–orbit coupling, and its ions at that structure, its Hartree–Fock orbitals and its dipole in small fields, in PySCF (18 atoms): 1,079 s on 8 vCPUs (AMD EPYC).", "ωB97X-D3(BJ) single points of a neutral and its cation, with the neutral's Hartree–Fock orbitals and G0W0 levels, in PySCF (18 atoms): 182 s on 8 vCPUs (AMD EPYC)."]}